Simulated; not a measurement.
{"formula": "KNb13O33", "space_group": "C2/m", "property": "electric field gradients and quadrupole couplings", "method": {"name": "r²SCAN", "program": "dft", "known_error": "In our tests on 74 crystals, 83 quadrupole couplings of various elements lay typically 10% from the measured ones, and within 25% four times in five, though small ones can be far off."}, "notes": ["The gradients are for atoms at rest. Vzz is the tensor's principal value of largest size. A coupling is the size of eQVzz/h, for the isotope's tabulated quadrupole moment Q (Stone, IAEA, INDC(NDS)-0833, 2021). A site's number counts its element's sites in the structure's order.", "The remaining notes are on the crystal's structure and ground state.", "The gap in r²SCAN is typically 20 to 30% too narrow, by our tests."], "caution": "Some of these results are doubtful; see the notes after them.", "values": {"sites": {"K": {"Vzz_1e21_V_per_m2": 4.4, "asymmetry": 0.06, "isotope": "39K", "quadrupole_coupling_size_MHz": 6.42, "highest_NQR_line_MHz": 3.21}, "Nb1": {"Vzz_1e21_V_per_m2": -16.0, "asymmetry": 0.23, "Vzz_axis": "along b (towards a neighbouring O)", "isotope": "93Nb", "quadrupole_coupling_size_MHz": 124, "highest_NQR_line_MHz": 20.6}, "Nb2": {"Vzz_1e21_V_per_m2": -2.31, "asymmetry": 0.5, "Vzz_axis": "at 34° to its shortest bond (to O)", "isotope": "93Nb", "quadrupole_coupling_size_MHz": 17.9, "highest_NQR_line_MHz": 2.91}, "Nb3": {"Vzz_1e21_V_per_m2": -6.71, "asymmetry": 0.54, "Vzz_axis": "towards a neighbouring O", "isotope": "93Nb", "quadrupole_coupling_size_MHz": 51.9, "highest_NQR_line_MHz": 8.45}, "Nb4": {"Vzz_1e21_V_per_m2": -6.89, "asymmetry": 0.19, "Vzz_axis": "towards a neighbouring O", "isotope": "93Nb", "quadrupole_coupling_size_MHz": 53.3, "highest_NQR_line_MHz": 8.85}, "Nb5": {"Vzz_1e21_V_per_m2": 5.59, "asymmetry": 0.84, "Vzz_axis": "towards a neighbouring O", "isotope": "93Nb", "quadrupole_coupling_size_MHz": 43.2, "highest_NQR_line_MHz": 6.78}, "Nb6": {"Vzz_1e21_V_per_m2": -8.28, "asymmetry": 0.53, "Vzz_axis": "towards a neighbouring O", "isotope": "93Nb", "quadrupole_coupling_size_MHz": 64.0, "highest_NQR_line_MHz": 10.4}, "Nb7": {"Vzz_1e21_V_per_m2": -13.0, "asymmetry": 0.25, "Vzz_axis": "along b (towards a neighbouring O)", "isotope": "93Nb", "quadrupole_coupling_size_MHz": 101, "highest_NQR_line_MHz": 16.7}, "O1": {"Vzz_1e21_V_per_m2": 1.43, "asymmetry": 0.54, "isotope": "17O", "quadrupole_coupling_size_MHz": 0.885, "highest_NQR_line_MHz": 0.252}, "O2": {"Vzz_1e21_V_per_m2": -2.68, "asymmetry": 0.22, "isotope": "17O", "quadrupole_coupling_size_MHz": 1.66, "highest_NQR_line_MHz": 0.492}, "O3": {"Vzz_1e21_V_per_m2": -4.03, "asymmetry": 0.84, "isotope": "17O", "quadrupole_coupling_size_MHz": 2.49, "highest_NQR_line_MHz": 0.677}, "O4": {"Vzz_1e21_V_per_m2": 3.38, "asymmetry": 0.87, "isotope": "17O", "quadrupole_coupling_size_MHz": 2.09, "highest_NQR_line_MHz": 0.565}, "O5": {"Vzz_1e21_V_per_m2": -3.9, "asymmetry": 0.99, "isotope": "17O", "quadrupole_coupling_size_MHz": 2.42, "highest_NQR_line_MHz": 0.641}, "O6": {"Vzz_1e21_V_per_m2": -1.6, "asymmetry": 0.73, "isotope": "17O", "quadrupole_coupling_size_MHz": 0.99, "highest_NQR_line_MHz": 0.274}, "O7": {"Vzz_1e21_V_per_m2": 4.16, "asymmetry": 0.99, "isotope": "17O", "quadrupole_coupling_size_MHz": 2.58, "highest_NQR_line_MHz": 0.682}, "O8": {"Vzz_1e21_V_per_m2": -2.58, "asymmetry": 0.34, "isotope": "17O", "quadrupole_coupling_size_MHz": 1.6, "highest_NQR_line_MHz": 0.469}, "O9": {"Vzz_1e21_V_per_m2": 0.68, "asymmetry": 0.71, "isotope": "17O", "quadrupole_coupling_size_MHz": 0.421, "highest_NQR_line_MHz": 0.117}, "O10": {"Vzz_1e21_V_per_m2": 3.35, "asymmetry": 0.41, "isotope": "17O", "quadrupole_coupling_size_MHz": 2.07, "highest_NQR_line_MHz": 0.603}, "O11": {"Vzz_1e21_V_per_m2": -2.33, "asymmetry": 0.71, "isotope": "17O", "quadrupole_coupling_size_MHz": 1.44, "highest_NQR_line_MHz": 0.401}, "O12": {"Vzz_1e21_V_per_m2": 1.69, "asymmetry": 0.66, "isotope": "17O", "quadrupole_coupling_size_MHz": 1.05, "highest_NQR_line_MHz": 0.293}, "O13": {"Vzz_1e21_V_per_m2": -0.63, "asymmetry": 0.62, "isotope": "17O", "quadrupole_coupling_size_MHz": 0.391, "highest_NQR_line_MHz": 0.11}, "O14": {"Vzz_1e21_V_per_m2": -1.53, "asymmetry": 0.58, "isotope": "17O", "quadrupole_coupling_size_MHz": 0.949, "highest_NQR_line_MHz": 0.269}, "O15": {"Vzz_1e21_V_per_m2": 1.1, "asymmetry": 0.16, "isotope": "17O", "quadrupole_coupling_size_MHz": 0.682, "highest_NQR_line_MHz": 0.204}, "O16": {"Vzz_1e21_V_per_m2": -2.68, "asymmetry": 0.37, "isotope": "17O", "quadrupole_coupling_size_MHz": 1.66, "highest_NQR_line_MHz": 0.485}, "O17": {"Vzz_1e21_V_per_m2": -1.39, "asymmetry": 0.48, "isotope": "17O", "quadrupole_coupling_size_MHz": 0.861, "highest_NQR_line_MHz": 0.248}}}, "structure": {"cell": {"a": 22.685, "b": 3.823, "c": 15.42, "beta": 90.95}, "sites": [["K", "2a", 0, 0, 0], ["Nb", "2d", 0, 0.5, 0.5], ["Nb", "4i", 0.2078, 0, 0.1278], ["Nb", "4i", 0.276, 0, 0.3618], ["Nb", "4i", 0.3438, 0, 0.5929], ["Nb", "4i", 0.3613, 0, 0.0312], ["Nb", "4i", 0.4112, 0, 0.8208], ["Nb", "4i", 0.4307, 0, 0.2707], ["O", "2c", 0, 0, 0.5], ["O", "4i", 0.0699, 0, 0.7478], ["O", "4i", 0.1118, 0, 0.1668], ["O", "4i", 0.154, 0, 0.9977], ["O", "4i", 0.1804, 0, 0.4016], ["O", "4i", 0.2339, 0, 0.2368], ["O", "4i", 0.2483, 0, 0.6373], ["O", "4i", 0.2768, 0, 0.0689], ["O", "4i", 0.3047, 0, 0.4729], ["O", "4i", 0.3166, 0, 0.8863], ["O", "4i", 0.3477, 0, 0.3049], ["O", "4i", 0.3696, 0, 0.7108], ["O", "4i", 0.4013, 0, 0.1307], ["O", "4i", 0.4176, 0, 0.5472], ["O", "4i", 0.4259, 0, 0.9497], ["O", "4i", 0.4655, 0, 0.3794], ["O", "4i", 0.4869, 0, 0.7902]], "relaxed_in": "r²SCAN", "starting_structure": "a calculated one from the Materials Cloud three-dimensional crystals database, as copied in the data set Massive Atomic Diversity"}, "ground_state": {"method": "r²SCAN", "program": "dft", "energy_above_hull_meV_per_atom": 4, "magnetic_order": "none"}, "notes_on_the_results": {"notes": ["By Löwdin's projections, Nb1's d orbitals hold 2.91 electrons, and dxy + dx²−y² − (dxz + dyz)/2 − dz² is −0.13, with z along the axis of Vzz; Nb6's d orbitals hold 3.03 electrons, and dxy + dx²−y² − (dxz + dyz)/2 − dz² is +0.01, with z along the axis of Vzz; Nb7's d orbitals hold 2.96 electrons, and dxy + dx²−y² − (dxz + dyz)/2 − dz² is −0.08, with z along the axis of Vzz. These counts move charge from anions to cations, so they compare only between sites with like neighbours, and to about 0.03 electron. A positive imbalance makes Vzz more positive, but uneven p orbitals, which aren't counted, often outweigh it.", "Where the asymmetry is near 1, Vzz's sign and axis say little."]}, "run_times": {"this_property": ["r²SCAN single point with electric field gradients (47 atoms, 80 k-points): 35 s on 16 vCPUs (AMD EPYC).", "r²SCAN single point (47 atoms, 80 k-points): 47 s on 16 vCPUs (AMD EPYC).", "Together these used 22 vCPU-minutes."]}}